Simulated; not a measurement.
{"material": "WRh₃ on GaN(0001)", "family": "contacts to nitride semiconductors", "design": {"semiconductor": "GaN", "face": "(0001)", "contact": "WRh3"}, "name": "WRh₃ on GaN(0001)", "semiconductor": "GaN", "semiconductor_face": "(0001)", "contact": "WRh3", "contact_structure": "relaxed from COD 1523678", "contact_space_group": "P6_3/mmc", "spin": "none, so any magnetic order is left out", "terminating_element": null, "segregated_element": null, "method": "Periodic cells of alternating semiconductor and contact, each with two interfaces and its own orientation of the contact, which takes the strain. The learned potential PET-MAD chose each cell's endings and arrangement. Our DFT code then relaxed all but the semiconductor's middle in r²SCAN (PAW, 480 eV). A barrier joins r²SCAN's Fermi level to the bulk's HSE06 band edges through the electrostatic potential in that middle, with spin–orbit coupling in the valence edge. It is the named face's, and the interface energy is the mean of that face's and the opposite one's. The interface energy is against the bulk semiconductor and the strained contact, whose strain energy is the learned potential's, at the chemical potentials given, which are in the middle of any range that is left free, and against the pure element for any added atoms. That with no reservoir has each cell at the potentials that favour it least, of those that the two crystals allow. A relaxation has settled once its forces are under 0.12 eV/Å and the next step promises under 0.03 eV, or once they are under 0.35 eV/Å and two steps have gained under 0.03 eV.", "check_against_measurements": {"summary": "This method failed its comparison with measurements on such contacts. Against published electron barriers of 13 contacts on GaN and AlN, it was 1.16 eV off (root mean square), though studies of n-type and p-type layers differ by more than that among themselves. Within one study, the difference between two contacts was 1.00 eV off, which is worse than the 0.42 eV of predicting none. AlGaN₂, BN, most compounds and interface energies are unchecked. That comparison came before the search was made to favour stoichiometric faces, and a rerun of most of its cases was still worse than predicting none. The calculated gaps of GaN and AlN are 3.15 and 5.61 eV, against a measured 3.43 (Liu et al., MRS Proceedings) and 6.02 (Physical Review B 82, 075208, 2010). So these values are this method's, and aren't known to be a real contact's.", "properties": {}}, "notes": ["with one cell, the barrier is that of the arrangement found, and another search could give a different one", "on this polar face the barrier is rough, as the potential's slope in the semiconductor's middle is followed in a straight line to the face", "every interface is clean and at 0 K; the search lets the outer 3 to 4 Å of each crystal mix, which for a reactive metal can take up most or all of the contact, as that may be only 11 Å thick", "the search is short and can miss the lowest arrangement, and the barriers have no image lowering or band bending", "the k-mesh is shifted to leave out the zone's centre, so states at a band's very edge aren't sampled; a negative barrier means that the Fermi level lies in the band, and its size is rough", "VASP supplied the band edges' small steps from the k-mesh to the true extrema, and the spin–orbit shift", "in choosing the cells, any more or less N than a stoichiometric face has was priced at whichever end of the semiconductor's range of chemical potentials favours it least", "the search could add or remove outer atoms, so the element that meets the contact needn't be the one that usually ends this face"], "electron_barrier_eV": 1.6, "hole_barrier_eV": 1.55, "hse06_band_gap_eV": 3.15, "interface_energy_J_per_m2": 1.46, "interface_energy_with_no_reservoir_J_per_m2": 1.91, "values_are": "means over the cells", "cells_without_a_result": 0, "barrier_standard_error_eV": 0.27, "barrier_standard_error_is": "from the 0.27 eV by which such a contact's cells usually scatter", "chemical_potentials_against_the_elements_eV": {"Ga": -0.65, "N": -0.65, "W": -0.56, "Rh": -0.19}, "cells": [{"contact_face": "(0001)", "contact_strains_percent": [1.0, 1.0], "area_angstrom2": 26.4, "formula": "Ga26N24Rh22W7", "electron_barrier_eV": 1.6, "hole_barrier_eV": 1.55, "interface_energy_J_per_m2": 1.46, "rough_electron_barrier_at_the_opposite_face_eV": 1.28, "k_mesh": [6, 6, 1], "largest_force_eV_per_angstrom": 0.042, "relaxation_settled": true, "thickest_mixed_layer_angstrom": 0.0, "contact_atoms": 29, "contact_atoms_over_3.6_angstrom_from_the_semiconductors": 21, "structure_from_the_learned_potential": {"lattice_angstrom": [[0.0, 5.523, 0.0], [-4.783, -2.761, 0.0], [1.267, 0.781, 38.136]], "species": ["Rh", "Rh", "W", "Rh", "W", "Rh", "Rh", "Rh", "Rh", "Ga", "Ga", "N", "N", "N", "Ga", "Ga", "Ga", "N", "N", "N", "Ga", "Ga", "Ga", "N", "N", "N", "Ga", "Ga", "Ga", "N", "N", "N", "Ga", "Ga", "Ga", "N", "N", "N", "Ga", "Ga", "Ga", "N", "N", "N", "Ga", "Ga", "Ga", "N", "N", "N", "Ga", "Ga", "Ga", "N", "N", "Ga", "Ga", "Ga", "N", "W", "Rh", "Rh", "Rh", "Rh", "Rh", "Rh", "W", "Rh", "Rh", "W", "Rh", "Rh", "Rh", "Rh", "W", "Rh", "Rh", "W", "Rh"], "cartesian_positions_angstrom": [[-1.242, 1.963, -14.258], [-3.661, 0.623, -14.232], [-1.314, 4.738, -14.207], [-3.675, 3.379, -14.226], [-2.804, 2.054, -12.188], [-0.574, 3.352, -12.059], [-0.521, 0.566, -11.985], [-2.962, -0.748, -11.97], [-3.749, 1.526, -10.076], [-1.484, -0.784, -10.043], [-4.602, -0.9, -10.01], [-1.59, -0.91, -8.112], [-4.771, -0.926, -8.088], [-3.178, 1.845, -8.07], [-1.6, 2.76, -7.49], [-3.173, 0.018, -7.445], [-4.762, 2.758, -7.444], [-3.185, -0.004, -5.502], [-0.003, 0.002, -5.501], [-1.59, 2.765, -5.528], [-0.002, 1.844, -4.866], [-1.592, -0.924, -4.863], [-3.183, 1.844, -4.87], [0.0, 1.841, -2.917], [-1.594, -0.92, -2.917], [-3.188, 1.841, -2.917], [-3.188, 0.0, -2.277], [0.0, 0.0, -2.277], [-1.594, 2.761, -2.277], [-3.188, 0.0, -0.32], [0.0, 0.0, -0.32], [-1.594, 2.761, -0.32], [0.0, 1.841, 0.32], [-1.594, -0.92, 0.32], [-3.188, 1.841, 0.32], [0.0, 1.841, 2.277], [-1.594, -0.92, 2.277], [-3.188, 1.841, 2.277], [-3.188, 0.0, 2.917], [0.0, 0.0, 2.917], [-1.594, 2.761, 2.917], [-3.19, -0.001, 4.871], [-0.001, -0.001, 4.876], [-1.595, 2.76, 4.868], [-0.002, 1.844, 5.506], [-1.598, -0.924, 5.506], [-3.186, 1.84, 5.506], [-1.602, -0.929, 7.462], [-4.79, -0.914, 7.463], [-3.182, 1.839, 7.463], [-1.597, 2.76, 8.114], [-0.003, -0.001, 8.07], [-3.191, -0.001, 8.097], [-0.005, -0.002, 9.997], [-3.194, -0.003, 10.053], [-3.227, 1.846, 10.735], [-1.574, -0.898, 10.736], [-4.778, -0.955, 10.737], [-1.599, 2.759, 10.118], [-1.606, 2.757, 13.184], [-4.034, 1.362, 13.095], [-3.959, -1.421, 13.096], [-1.592, 0.032, 13.099], [-0.023, 2.734, 15.251], [-2.414, 1.395, 15.251], [-2.379, 4.139, 15.254], [-0.01, -0.006, 15.178], [-3.994, -1.398, 17.411], [-4.009, 1.382, 17.41], [-1.605, 2.76, 17.433], [-1.596, 0.007, 17.411], [-0.016, 2.755, 19.577], [-2.403, 1.387, 19.578], [-2.398, 4.138, 19.576], [-4.797, -2.766, 19.569], [-4.001, -1.405, 21.735], [-4.005, 1.393, 21.741], [-1.603, 2.769, 21.739], [-1.599, 0.002, 21.738]]}, "structure_relaxed_in_r2scan": {"lattice_angstrom": [[0.0, 5.523, 0.0], [-4.783, -2.761, 0.0], [1.296, 0.77, 38.089]], "species": ["Rh", "Rh", "W", "Rh", "W", "Rh", "Rh", "Rh", "Rh", "Ga", "Ga", "N", "N", "N", "Ga", "Ga", "Ga", "N", "N", "N", "Ga", "Ga", "Ga", "N", "N", "N", "Ga", "Ga", "Ga", "N", "N", "N", "Ga", "Ga", "Ga", "N", "N", "N", "Ga", "Ga", "Ga", "N", "N", "N", "Ga", "Ga", "Ga", "N", "N", "N", "Ga", "Ga", "Ga", "N", "N", "Ga", "Ga", "Ga", "N", "W", "Rh", "Rh", "Rh", "Rh", "Rh", "Rh", "W", "Rh", "Rh", "W", "Rh", "Rh", "Rh", "Rh", "W", "Rh", "Rh", "W", "Rh"], "cartesian_positions_angstrom": [[-1.286, 1.976, -14.241], [-3.69, 0.64, -14.219], [-1.347, 4.733, -14.168], [-3.707, 3.37, -14.219], [-2.862, 2.054, -12.162], [-0.61, 3.34, -12.047], [-0.572, 0.578, -12.016], [-2.984, -0.78, -11.995], [-3.736, 1.519, -10.088], [-1.487, -0.764, -10.048], [-4.577, -0.929, -10.01], [-1.588, -0.911, -8.117], [-4.768, -0.928, -8.093], [-3.177, 1.842, -8.056], [-1.599, 2.757, -7.492], [-3.17, 0.018, -7.445], [-4.757, 2.755, -7.444], [-3.181, -0.006, -5.498], [0.0, 0.002, -5.497], [-1.584, 2.766, -5.524], [0.002, 1.844, -4.867], [-1.588, -0.925, -4.864], [-3.178, 1.843, -4.872], [0.0, 1.841, -2.917], [-1.594, -0.92, -2.917], [-3.188, 1.841, -2.917], [-3.188, 0.0, -2.277], [0.0, 0.0, -2.277], [-1.594, 2.761, -2.277], [-3.188, 0.0, -0.32], [0.0, 0.0, -0.32], [-1.594, 2.761, -0.32], [0.0, 1.841, 0.32], [-1.594, -0.92, 0.32], [-3.188, 1.841, 0.32], [0.0, 1.841, 2.277], [-1.594, -0.92, 2.277], [-3.188, 1.841, 2.277], [-3.188, 0.0, 2.917], [0.0, 0.0, 2.917], [-1.594, 2.761, 2.917], [-3.19, -0.0, 4.87], [-0.002, -0.0, 4.874], [-1.596, 2.761, 4.864], [-0.006, 1.845, 5.508], [-1.598, -0.926, 5.508], [-3.185, 1.842, 5.508], [-1.602, -0.933, 7.461], [-4.795, -0.911, 7.461], [-3.18, 1.843, 7.461], [-1.598, 2.761, 8.129], [-0.004, -0.0, 8.075], [-3.192, -0.0, 8.096], [-0.006, 0.0, 9.995], [-3.193, -0.0, 10.036], [-3.238, 1.835, 10.737], [-1.582, -0.88, 10.741], [-4.761, -0.955, 10.739], [-1.6, 2.761, 10.14], [-1.606, 2.754, 13.148], [-3.978, 1.391, 13.128], [-4.012, -1.381, 13.126], [-1.596, -0.019, 13.13], [-0.02, 2.755, 15.265], [-2.394, 1.387, 15.266], [-2.396, 4.124, 15.268], [-0.007, -0.007, 15.176], [-3.998, -1.394, 17.419], [-3.995, 1.38, 17.414], [-1.605, 2.755, 17.408], [-1.6, 0.001, 17.414], [-0.004, 2.756, 19.565], [-2.403, 1.382, 19.566], [-2.402, 4.141, 19.565], [-4.794, -2.764, 19.555], [-4.001, -1.4, 21.716], [-4.002, 1.386, 21.716], [-1.601, 2.76, 21.718], [-1.605, 0.004, 21.713]]}}], "notes_on_the_results": {"notes": ["the search could add or remove atoms at the chemical potentials given, as if from a reservoir, and the interface energy includes what that gained; had the two crystals been their only source, with pure elements left over, the same cells would give 1.91 J/m², or less if those elements reacted in turn"]}, "run_times": ["structure search with the learned potential PET-MAD (79 atoms): 354 s on 16 vCPUs (Intel Xeon).", "r²SCAN relaxation in our DFT code (79 atoms): 147 s on 16 vCPUs (AMD EPYC).", "r²SCAN single point in our DFT code (79 atoms): 255 s on 16 vCPUs (AMD EPYC)."]}